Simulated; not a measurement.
{"formula": "Ca6CeTe8", "space_group": "Fm-3m", "property": "orbital make-up of the electronic states", "method": {"name": "r²SCAN+rVV10, with Löwdin's projections of the states", "program": "our DFT code", "known_error": "In our tests on 61 crystals, our DFT code and VASP agreed within 0.05 eV on a centre and 1 point on a share nine times in ten, but another choice of orbitals often changes a share by 10 to 60% of itself, and typically moves a centre by 0.1 eV, or by 0.3 for an early metal's d and 0.7 for a metal's p."}, "notes": ["Our DFT code projects the states on free atoms' orbitals, made orthogonal by Löwdin's method, and our own script averages over energy, so counts and shares are approximate.", "A shell's centre is the mean energy of the middle 80% of its filled states, over all its element's atoms, and its marks are the means around their 10% and 90% points. Its count includes its share of the bonds, so a formally empty shell has one too.", "Energies are from the valence-band top, and states are counted down to −12 eV, or −17 for Ce 5d, Te 5s and Te 5p. A shell may have gaps between its marks, so its centre is a mean and needn't be a level. Weight in a distant band can pull a mark far out, and the centre too.", "The shares of the highest filled and the lowest empty state are means over any states that are degenerate with them. Those within 0.3 eV can differ, since a flatter band nearby can outweigh that state.", "The rest of the states lies in shells that aren't named, such as most elements' outer s, or in no orbital, as between the atoms. Most metals' empty p shells aren't projected on, so their neighbours' counts and shares take in part of that weight.", "The empty d shell of Ca is projected on for the shares, and not for the counts.", "The d shells of Ca and Ce are wide enough to take in part of the neighbours' states, so their weight in the filled states can be too high.", "These states are calculated without spin–orbit coupling, which would split Ce 4f and Te 5p.", "The remaining notes are on the crystal's structure and ground state.", "r²SCAN leaves the 4f electron of trivalent Ce at the Fermi level, which can make an insulator a metal. A partly filled 4f shell has several states in r²SCAN, and a calculation can end in one that is up to 0.1 eV per atom above the lowest.", "Without spin–orbit coupling, a narrow gap in r²SCAN+rVV10 of a compound of Sb, Te, Hg or Tl can be too wide as well as too narrow.", "With spin–orbit coupling a gap in r²SCAN+rVV10 is usually too narrow, so it needn't be nearer the real one than the gap without."], "caution": "The crystal's structure or ground state is in some doubt; see the notes after the results.", "values": {"filled_shells": {"Ce 5d": {"electrons_per_atom": 2.2, "centre_eV": null, "lower_mark_eV": null, "upper_mark_eV": -1.0}, "Ce 4f": {"electrons_per_atom": 1.0, "centre_eV": -0.48, "lower_mark_eV": -1.3, "upper_mark_eV": -0.1}, "Te 5s": {"electrons_per_atom": 1.8, "centre_eV": -9.9, "lower_mark_eV": -10.2, "upper_mark_eV": -9.6}, "Te 5p": {"electrons_per_atom": 5.1, "centre_eV": -1.46, "lower_mark_eV": -2.6, "upper_mark_eV": -0.6}}, "shares_within_0.3_eV_of_the_valence_band_top_percent": {"Te 5p": 75, "Ce 4f": 19, "Ca 3d": 4, "Ce 5d": 1, "the rest": 1}, "shares_within_0.3_eV_of_the_conduction_band_bottom_percent": {"Ce 4f": 96, "Te 5p": 3, "Ca 3d": 1}, "shares_of_the_highest_filled_state_percent": {"Te 5p": 73, "Ce 4f": 26, "the rest": 1}, "shares_of_the_lowest_empty_state_percent": {"Ce 4f": 100}}, "structure": {"cell": {"a": 12.66}, "sites": [["Ca", "24d", 0, 0.25, 0.25], ["Ce", "4a", 0, 0, 0], ["Te", "8c", 0.25, 0.25, 0.25], ["Te", "24e", 0.2451, 0, 0]], "relaxed_in": "r²SCAN+rVV10", "starting_structure": "a calculated one from the Alexandria database"}, "ground_state": {"method": "r²SCAN+rVV10", "program": "our DFT code", "energy_above_hull_meV_per_atom": 59, "magnetic_order": "none"}, "notes_on_the_results": {"notes": ["Part of Ce 5d lies far down, among the s bands, which pull its lower mark down to −8.9 eV, and can pull its centre too, which comes out at −2.35 eV, so neither is given as a value.", "The remaining notes are on the crystal's structure and ground state.", "Its Ce comes out tetravalent, with no moment, which is doubtful in a compound without N, O, F or Cl: in our tests Ce was trivalent in all 30 such compounds that had a gap and a measured structure, though most of their formulas ask for that. So the real crystal, if it exists, may have moments on Ce, and then a narrower gap or none, whatever the method's usual error."]}, "run_times": {"this_property": ["Our DFT code, r²SCAN+rVV10 single point with density of states, 2 runs (15 atoms, 4×4×4 k-mesh, 8×8×8 k-mesh for the density of states): 42 to 46 s each on 16 vCPUs (Intel Xeon).", "Of these, the runs added for the analysis of the shells (methods run: r²SCAN+rVV10) used 11 vCPU-minutes.", "Of these, the runs added for the analysis of the band edges (methods run: r²SCAN+rVV10) used 12 vCPU-minutes.", "A calculation may also rest on runs that weren't added for it."]}}